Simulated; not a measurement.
{"material": "amorphous Ge₃₉Sn₈Te₅₃", "nominal_atomic_percent": {"Ge": 39.0, "Sn": 8.0, "Te": 53.0}, "how_its_cells_were_made": "A learned potential (a NEP) cooled 6 melts of about 100 atoms (starting temperature 1200 K) at 0.7 to 2.1 K/ps, under 0.3 GPa, and another, PET-MAD, annealed them. VASP, in r²SCAN+rVV10 without spin, then relaxed each glass's atoms and volume at 0 K. The melts were cooled under a load, which was chosen to bring six trial glasses near their measured densities. So fast a quench leaves more disorder than a real glass has, and the composition may really crystallise or unmix.", "cell": "Number 2 of 6. One cell's values scatter about the glass's.", "atoms_in_the_cell": {"Ge": 39, "Sn": 8, "Te": 53}, "structure": {"method": "A learned potential's quench, last relaxed in r²SCAN+rVV10 by our DFT code.", "cubic_cell_side_angstrom": 14.667, "positions_angstrom": {"Ge": [[1.85, 9.21, 12.65], [4.39, 11.77, 11.87], [12.83, 14.6, 7.1], [0.04, 6.82, 9.4], [5.07, 1.82, 3.28], [1.75, 9.44, 0.96], [5.8, 10.23, 2.32], [13.84, 5.52, 0.67], [9.06, 12.59, 1.54], [3.29, 8.51, 4.7], [11.27, 0.79, 12.7], [5.42, 1.0, 9.83], [6.63, 0.2, 13.48], [9.93, 10.65, 0.14], [2.9, 9.7, 8.79], [10.31, 9.41, 5.81], [1.63, 0.7, 6.1], [12.62, 14.37, 0.05], [1.42, 14.0, 1.61], [12.07, 10.76, 7.14], [4.2, 8.66, 1.19], [11.58, 6.86, 0.77], [3.62, 2.57, 8.91], [6.55, 2.99, 10.87], [13.19, 3.56, 11.73], [9.12, 5.47, 7.44], [7.62, 6.7, 1.15], [5.88, 4.73, 5.1], [5.2, 1.28, 5.77], [8.72, 9.3, 12.97], [11.99, 3.48, 3.04], [0.82, 12.24, 13.41], [8.98, 11.4, 9.85], [5.65, 8.95, 11.47], [9.81, 1.1, 9.41], [9.12, 13.07, 5.81], [13.74, 10.67, 14.47], [6.61, 12.48, 1.69], [3.6, 4.82, 11.81]], "Sn": [[12.56, 6.68, 5.35], [13.03, 10.67, 10.83], [6.46, 8.32, 7.52], [4.98, 13.34, 6.72], [1.59, 11.72, 6.59], [13.33, 3.56, 7.89], [11.56, 0.27, 3.17], [3.77, 4.61, 0.95]], "Te": [[0.43, 0.14, 13.55], [13.94, 8.45, 12.57], [1.11, 9.54, 3.75], [4.25, 14.54, 11.91], [1.64, 11.53, 11.02], [7.04, 2.88, 6.7], [5.12, 10.37, 4.85], [1.79, 3.08, 10.71], [5.73, 3.45, 13.29], [5.52, 7.32, 14.05], [14.04, 1.64, 5.27], [3.54, 7.47, 7.1], [12.85, 3.07, 0.39], [10.44, 0.76, 5.96], [13.99, 12.3, 2.02], [7.24, 7.22, 10.1], [14.28, 4.94, 3.21], [1.5, 5.81, 14.07], [10.41, 9.27, 10.89], [10.52, 12.11, 3.7], [9.49, 6.82, 13.72], [14.07, 9.38, 8.37], [5.13, 4.72, 9.41], [5.26, 10.97, 9.35], [7.17, 14.23, 8.63], [9.37, 0.47, 1.11], [2.86, 11.91, 0.42], [6.89, 12.07, 13.64], [0.3, 5.75, 6.9], [11.88, 9.32, 1.61], [11.11, 4.13, 5.98], [12.38, 5.56, 10.06], [2.65, 13.59, 4.45], [10.37, 5.7, 2.76], [4.4, 6.76, 3.04], [2.64, 2.67, 2.77], [13.53, 12.35, 5.6], [11.79, 12.15, 13.3], [7.77, 6.65, 5.42], [6.95, 13.67, 4.51], [8.31, 10.7, 7.15], [10.81, 7.57, 7.72], [3.15, 7.76, 10.76], [1.58, 14.15, 8.36], [12.61, 1.22, 10.35], [6.81, 3.67, 2.73], [11.29, 12.56, 8.97], [8.19, 9.15, 2.25], [9.06, 3.62, 10.42], [3.01, 2.94, 6.32], [9.1, 14.41, 11.64], [5.09, 14.63, 1.33], [10.65, 3.4, 13.02]]}}, "density": {"method": "The volume that VASP's r²SCAN+rVV10 gave after the learned potential's quench.", "known_error": "It was about 4% under the measured density in 32 chalcogenide glasses and films.", "g_per_cm3": 5.55}, "thermal_conductivity": {"method": "Calculated by the harmonic theory of Allen and Feldman, in r²SCAN+rVV10 without spin, by our plane-wave PAW DFT code. That relaxed the cell's atoms again at its volume, to 0.003 eV/Å, and found its force constants by perturbation theory, at 300 eV and Γ. They were interpolated to 4×4×4 wavevectors. The long-ranged forces of the Born charges are left out in this cell, where the filled and empty levels at that k-point, which may be a defect's, lie within 0.5 eV, and the levels there are smeared by 0.05 eV. A mode's diffusivity sums its couplings to the others by the heat flux, and we gave that sum's delta function a Gaussian's standard deviation of 0.31 meV, which is four spacings of the lower half of the modes. The modes have Bose–Einstein statistics, and the structure is frozen at every temperature. Anharmonicity, the long free paths of sound waves, any electrons' heat and a film's interfaces are left out.", "known_error": "It usually reads low, and it failed its check on changes. For about 35 chalcogenide glasses and films at room temperature, it gave a median of about 0.75 of the measured value, and 0.6 to 1.15 for eight in ten. Most bulk selenides read about 0.7, as did Ge₂Sb₂Te₅, the best-measured film, while one laboratory's films and two Te-rich glasses mostly read high. It followed the changes among bulk Ge–Ga–Se glasses, but among like tellurides it did worse than assuming none. Other temperatures are unchecked, and many such glasses soften or crystallise below 600 K.", "at_300_k_w_per_m_k": 0.149, "along_x_y_and_z_at_300_k_w_per_m_k": [0.148, 0.145, 0.153], "by_temperature_w_per_m_k": {"100 K": 0.139, "150 K": 0.145, "200 K": 0.147, "250 K": 0.148, "300 K": 0.149, "400 K": 0.149, "500 K": 0.15, "600 K": 0.15}}, "notes_on_the_results": {"remarks": ["4 of the 6 melts showed Bragg peaks at first, and ended amorphous only when cooled again, faster."]}, "run_times": ["r²SCAN+rVV10 relaxation, perturbation theory and Allen–Feldman sums in our DFT code (100 atoms): 1,099 s on 16 vCPUs (AMD EPYC)."]}